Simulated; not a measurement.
{"layers_of": "NH2", "formula": "H2N", "series": "Only the coverage changes.", "face": "Cu(111)", "about": "Part of a network of reactions for the thermal atomic layer deposition of Cu on itself. The slab was cut from the crystal at rev-vdW-DF2's lattice (a = 3.608 Å), and is 6.2 Å thick, with its lowest 50% of atoms held. In rev-vdW-DF2's tests of this slab with Cl, CO and an adatom, a finer k-mesh than the energies' moved an energy of adsorption by up to 0.02 eV (1.4%), a wider cell (where the site was the same) by 0.03 eV (2.2%), and more held layers by 0.04 eV (3.0%), where the percentages are of those energies' mean size.", "method": "Plane-wave PAW DFT in our DFT code. rev-vdW-DF2 made the structures and vibrations, from starts that learned potentials proposed, and r²SCAN+rVV10, optB88-vdW and RPBE are single points on those structures. optB88-vdW is close kin to rev-vdW-DF2, so their agreement shows little. RPBE has no dispersion, so it binds large fragments too weakly, to the slab and to each other. A star marks what is adsorbed. Energies are electronic, with no zero-point energy unless they say so. PET-MAD ran with D3 dispersion. The slab is Cu64, with its lowest 32 atoms held, in a cell of 0.90 nm² by 22.5 Å, with a dipole correction. Its k-mesh is 2×2 shifted for structures and 4×4 shifted for energies, which are extrapolated from a Gaussian smearing of 0.2 eV. Each energy had a search for lower electronic states. rev-vdW-DF2's also tested for a magnet, and the other methods have spin only where it found one. Each layer is the lowest that was found with every copy whole and touching the slab, and with no atom of the slab over about 1.8 Å from its site. It has to repeat with the cell, so an order that doesn't fit is missed. Copies may not come within bonding distance, of about 1.25 single bonds, except by metal, Si or B atoms, or as bare P. Nothing here tests a layer against breaking up, or against a compound of the film.", "known_errors": ["Against 9 binding energies of H, O and small molecules on Ru, Rh and Ir, derived from measurements, the mean absolute error was 0.33 eV (29% of the mean size) in rev-vdW-DF2, 0.49 (43%) in r²SCAN+rVV10, 0.33 (29%) in optB88-vdW and 0.29 (25%) in RPBE. In rev-vdW-DF2, all of them were too strong. RPBE's error is mostly that of NH₃ and two alkanes, which it binds too weakly or not at all. In rev-vdW-DF2, 7 differences between them of over 0.2 eV (0.61 on average) were 25% off, and 100% had the right sign. So rev-vdW-DF2 missed our pass mark (0.2 eV and 25%, with differences under 50% off and 85% right in sign). Trends between faces are barely tested. No measured case had a halogen, a precursor or a large ligand, or was on Mo or a compound.", "Against the 7 densest layers seen in vacuum on Ru and Rh, the mean absolute error was 0.10 of a layer (17% of the mean size) in rev-vdW-DF2, 0.14 (23%) in r²SCAN+rVV10, 0.10 (17%) in optB88-vdW and 0.08 (14%) in RPBE. Ours end where one more molecule binds by under 30 kT, partly at assumed temperatures, and Cl's and Br's were 56% and 31% too dense in rev-vdW-DF2, though slow sticking may limit the measured ones. Against 2 measured falls of binding with coverage on Ru, the mean absolute error was 0.18 eV (41% of the mean size) in rev-vdW-DF2, 0.15 (34%) in r²SCAN+rVV10, 0.18 (40%) in optB88-vdW and 0.07 (16%) in RPBE. So rev-vdW-DF2 met our pass mark (20% in the layers, and 0.2 eV and 50% in the falls). No measured case was of a large ligand, or on Mo or a compound.", "For 42 random fragments and faces, a search twice as long from another seed differed by 0.010 eV a copy on average over 216 counts (4% of their mean change with coverage), and 0.24 at worst, where no atom of the slab had moved by over 0.8 Å. Where one had, it was 0.037 eV a copy on average over 69 counts (11% of their mean change with coverage), and 0.23 at worst.", "In 54 random cases with no spin in the narrower cells, VASP's r²SCAN+rVV10 gave the changes in a copy's mean energy with coverage within 0.011 eV of this program's on average (2.4% of their mean size), and 0.05 eV at worst."], "search": "At each count the learned potential PET-MAD began 48 to 96 relaxations, of ordered and random arrangements and of changes to the lowest. Another learned potential also ranked the lowest, with short anneals. DFT relaxed up to 4 of each count, and a lower one may exist.", "reaction": "NH3(g) → NH2* + 0.5 H2(g)", "how_to_read": "A further copy's energy is the mean for those added since the row before. Structures have z from the clean slab's highest atom. Distances between copies leave out H. Only the last listed copy vibrates, with everything else still, and it needn't be a typical one.", "clean_face_in_rev-vdW-DF2": {"sides_Å": [[10.2, 0.0], [-5.1, 8.84]], "repeats_of_its_smallest_cell": 16, "work_function_eV": 5.02, "highest_atoms_Å": "Cu -0.03 1.49 -2.06; Cu -1.30 3.70 -2.06; Cu -2.58 5.91 -2.06; Cu -3.85 8.12 -2.06; Cu 2.52 1.49 -2.06; Cu 1.25 3.70 -2.06; Cu -0.03 5.91 -2.06; Cu -1.30 8.12 -2.06; Cu 5.08 1.49 -2.06; Cu 3.80 3.70 -2.06; Cu 2.52 5.91 -2.06; Cu 1.25 8.12 -2.06; Cu 7.63 1.49 -2.06; Cu 6.35 3.70 -2.06; Cu 5.07 5.91 -2.06; Cu 3.80 8.12 -2.06; Cu 1.24 0.75 0.00; Cu -0.03 2.96 0.00; Cu -1.31 5.17 0.00; Cu -2.58 7.38 0.00; Cu 3.80 0.75 0.00; Cu 2.52 2.96 0.00; Cu 1.24 5.17 0.00; Cu -0.03 7.38 0.00; Cu 6.35 0.75 0.00; Cu 5.07 2.96 0.00; Cu 3.80 5.17 0.00; Cu 2.52 7.38 0.00; Cu 8.90 0.75 0.00; Cu 7.62 2.96 0.00; Cu 6.35 5.17 0.00; Cu 5.07 7.38 0.00"}, "layers": [{"copies": 1, "per_nm²": 1.1, "each_further_copy_eV": {"rev-vdW-DF2": 0.07, "r²SCAN+rVV10": -0.1, "optB88-vdW": 0.05, "RPBE": 0.58, "range": "0.68 eV, 340% of their mean size (0.17 eV without RPBE)", "signs": "differ"}, "in_rev-vdW-DF2": {"copies_by_their_bonds": {"N to 2 Cu": 1}, "bonds_to_the_slab_Å": {"N–Cu": "1.98"}, "mean_bader_charge_e": -0.4, "work_function_eV": 4.6, "largest_move_of_a_slab_atom_Å": 0.14, "the_last_copy's_wavenumbers_cm-1": "134 305 429 573 581 640 1509 3351 3436", "structure_Å": "N 8.25 4.08 1.62; H 8.95 3.67 2.23; H 7.53 4.49 2.22"}}, {"copies": 4, "per_nm²": 4.4, "each_further_copy_eV": {"rev-vdW-DF2": 0.05, "r²SCAN+rVV10": -0.12, "optB88-vdW": 0.03, "RPBE": 0.59, "range": "0.71 eV, 359% of their mean size (0.17 eV without RPBE)", "signs": "differ"}, "mean_of_all_copies_eV": {"rev-vdW-DF2": 0.06, "r²SCAN+rVV10": -0.12, "optB88-vdW": 0.03, "RPBE": 0.59}, "in_rev-vdW-DF2": {"copies_by_their_bonds": {"N to 2 Cu": 4}, "bonds_to_the_slab_Å": {"N–Cu": "1.98 to 2.00"}, "to_the_nearest_other_copy_Å": "3.38 to 3.41", "mean_bader_charge_e": -0.44, "work_function_eV": 3.81, "largest_move_of_a_slab_atom_Å": 0.15, "the_last_copy's_wavenumbers_cm-1": "142 283 410 565 574 580 1487 3335 3431", "structure_Å": "N 2.55 5.19 1.61; H 2.55 6.00 2.24; H 2.60 4.34 2.17; N 3.12 1.84 1.62; H 2.42 1.42 2.24; H 3.88 2.22 2.20; N -0.63 4.06 1.61; H -1.36 3.68 2.23; H 0.11 4.46 2.19; N 6.33 2.97 1.61; H 6.33 3.81 2.21; H 6.36 2.15 2.22"}}, {"copies": 6, "per_nm²": 6.7, "each_further_copy_eV": {"rev-vdW-DF2": 0.13, "r²SCAN+rVV10": -0.03, "optB88-vdW": 0.1, "RPBE": 0.69, "range": "0.72 eV, 303% of their mean size (0.16 eV without RPBE)", "signs": "too near zero to tell"}, "mean_of_all_copies_eV": {"rev-vdW-DF2": 0.08, "r²SCAN+rVV10": -0.09, "optB88-vdW": 0.06, "RPBE": 0.62}, "in_rev-vdW-DF2": {"copies_by_their_bonds": {"N to 2 Cu": 6}, "bonds_to_the_slab_Å": {"N–Cu": "1.98 to 2.00"}, "to_the_nearest_other_copy_Å": "3.38 to 3.40", "mean_bader_charge_e": -0.45, "work_function_eV": 3.51, "largest_move_of_a_slab_atom_Å": 0.19, "the_last_copy's_wavenumbers_cm-1": "163 289 416 572 593 624 1475 3325 3431", "structure_Å": "N 4.46 1.81 1.60; H 5.17 1.40 2.21; H 3.74 2.26 2.18; N 7.03 4.08 1.62; H 6.34 3.62 2.22; H 7.77 4.47 2.20; N 1.25 2.97 1.63; H 1.21 3.78 2.25; H 1.22 2.12 2.20; N -3.23 8.46 1.60; H -3.93 8.04 2.21; H -2.51 8.91 2.17; N -0.60 6.27 1.62; H 0.11 5.90 2.25; H -1.33 6.73 2.18; N 4.40 6.26 1.63; H 3.69 6.67 2.24; H 5.13 5.83 2.20"}}, {"copies": 8, "per_nm²": 8.9, "each_further_copy_eV": {"rev-vdW-DF2": 0.0, "r²SCAN+rVV10": -0.2, "optB88-vdW": -0.01, "RPBE": 0.66, "range": "0.86 eV, 395% of their mean size (0.20 eV without RPBE)", "signs": "differ, but only by RPBE's"}, "mean_of_all_copies_eV": {"rev-vdW-DF2": 0.06, "r²SCAN+rVV10": -0.12, "optB88-vdW": 0.04, "RPBE": 0.63}, "in_rev-vdW-DF2": {"copies_by_their_bonds": {"N to 2 Cu": 8}, "bonds_to_the_slab_Å": {"N–Cu": "2.00"}, "to_the_nearest_other_copy_Å": "3.37", "mean_bader_charge_e": -0.46, "work_function_eV": 3.37, "largest_move_of_a_slab_atom_Å": 0.05, "the_last_copy's_wavenumbers_cm-1": "192 284 408 566 612 653 1453 3313 3421", "structure_Å": "N 0.60 1.87 1.58; H -0.14 1.47 2.17; H 1.35 2.25 2.17; N -0.67 8.49 1.58; H -1.41 8.10 2.17; H 0.07 8.88 2.17; N 3.15 6.28 1.58; H 2.41 5.89 2.17; H 3.90 6.67 2.17; N 6.98 4.07 1.58; H 6.24 3.68 2.17; H 7.73 4.46 2.17; N 7.61 0.76 1.58; H 7.59 1.59 2.17; H 7.65 -0.09 2.17; N -0.04 5.17 1.58; H -0.06 6.01 2.17; H 0.00 4.33 2.17; N -3.87 7.38 1.58; H -3.89 8.22 2.17; H -3.83 6.54 2.17; N 3.79 2.96 1.58; H 3.82 2.12 2.17; H 3.76 3.80 2.17"}}, {"copies": 9, "per_nm²": 10.0, "each_further_copy_eV": {"rev-vdW-DF2": 1.69, "r²SCAN+rVV10": 1.64, "optB88-vdW": 1.64, "RPBE": 2.37, "range": "0.73 eV, 40% of their mean size (0.05 eV without RPBE)", "signs": "agree"}, "mean_of_all_copies_eV": {"rev-vdW-DF2": 0.24, "r²SCAN+rVV10": 0.08, "optB88-vdW": 0.22, "RPBE": 0.82}, "in_rev-vdW-DF2": {"copies_by_their_bonds": {"N to 2 Cu": 9}, "bonds_to_the_slab_Å": {"N–Cu": "1.91 to 2.13"}, "to_the_nearest_other_copy_Å": "2.80 to 3.18", "mean_bader_charge_e": -0.45, "work_function_eV": 3.55, "largest_move_of_a_slab_atom_Å": 0.36, "the_last_copy's_wavenumbers_cm-1": "245 297 402 588 625 706 1437 3320 3429", "structure_Å": "N 0.36 4.10 1.56; H 0.91 3.53 2.20; H -0.48 4.44 2.04; N -1.92 6.32 1.56; H -1.15 6.70 2.13; H -2.66 5.95 2.16; N 4.54 8.10 1.69; H 3.80 7.69 2.26; H 5.23 8.59 2.27; N 3.16 4.05 1.55; H 3.92 3.69 2.13; H 2.45 4.47 2.14; N 8.23 2.09 1.68; H 7.54 1.58 2.23; H 9.03 2.37 2.25; N 2.28 0.73 1.68; H 2.41 1.55 2.27; H 2.37 -0.12 2.24; N 5.97 4.13 1.58; H 5.43 4.74 2.21; H 6.81 3.78 2.05; N 5.39 1.04 1.72; H 5.36 1.97 2.16; H 4.97 0.36 2.34; N 1.25 7.18 1.55; H 1.24 6.31 2.09; H 1.37 7.98 2.17"}}, {"copies": 10, "per_nm²": 11.1, "each_further_copy_eV": {"rev-vdW-DF2": 1.46, "r²SCAN+rVV10": 1.44, "optB88-vdW": 1.46, "RPBE": 2.17, "range": "0.73 eV, 45% of their mean size (0.02 eV without RPBE)", "signs": "agree"}, "mean_of_all_copies_eV": {"rev-vdW-DF2": 0.37, "r²SCAN+rVV10": 0.21, "optB88-vdW": 0.34, "RPBE": 0.96}, "in_rev-vdW-DF2": {"copies_by_their_bonds": {"N to 2 Cu": 8, "N to 1 Cu": 2}, "bonds_to_the_slab_Å": {"N–Cu": "1.92 to 2.10"}, "to_the_nearest_other_copy_Å": "2.72 to 2.99", "mean_bader_charge_e": -0.43, "work_function_eV": 3.96, "largest_move_of_a_slab_atom_Å": 0.44, "the_last_copy_is_bonded": "N to 1 Cu", "the_last_copy's_wavenumbers_cm-1": "247 287 412 478 703 740 1529 3331 3420", "structure_Å": "N 6.22 3.14 1.68; H 6.40 4.02 2.18; H 6.45 2.36 2.30; N -2.91 8.18 1.69; H -2.16 8.76 2.12; H -3.70 8.04 2.33; N 1.86 2.29 1.66; H 1.08 2.79 2.10; H 2.49 1.85 2.35; N 1.87 8.31 1.53; H 1.16 7.80 2.07; H 2.59 8.75 2.13; N -0.61 6.29 1.53; H 0.11 5.85 2.11; H -1.32 6.77 2.09; N 2.50 5.20 1.54; H 2.54 6.06 2.10; H 2.50 4.36 2.12; N 9.49 0.43 1.93; H 9.61 -0.56 2.21; H 10.25 0.95 2.38; N -1.00 3.24 1.65; H -1.18 4.12 2.13; H -1.25 2.44 2.24; N 5.49 6.07 1.54; H 4.77 5.54 2.04; H 6.26 6.31 2.16; N 4.35 0.97 1.92; H 5.22 0.53 2.22; H 4.45 1.95 2.21"}}, {"copies": 12, "per_nm²": 13.3, "each_further_copy_eV": {"rev-vdW-DF2": 1.38, "r²SCAN+rVV10": 1.34, "optB88-vdW": 1.32, "RPBE": 2.14, "range": "0.82 eV, 53% of their mean size (0.06 eV without RPBE)", "signs": "agree"}, "mean_of_all_copies_eV": {"rev-vdW-DF2": 0.53, "r²SCAN+rVV10": 0.4, "optB88-vdW": 0.51, "RPBE": 1.16}, "in_rev-vdW-DF2": {"copies_by_their_bonds": {"N to 2 Cu": 12}, "bonds_to_the_slab_Å": {"N–Cu": "1.92 to 2.10"}, "to_the_nearest_other_copy_Å": "2.91", "mean_bader_charge_e": -0.42, "work_function_eV": 3.69, "largest_move_of_a_slab_atom_Å": 0.56, "the_last_copy's_wavenumbers_cm-1": "301 323 427 624 712 841 1372 3301 3429", "structure_Å": "N -0.89 8.90 1.74; H -0.08 9.17 2.29; H -1.53 8.30 2.26; N 1.66 4.48 1.74; H 1.02 3.88 2.26; H 2.47 4.75 2.29; N -3.38 7.39 1.74; H -3.55 8.24 2.28; H -3.58 6.54 2.28; N -0.83 2.97 1.74; H -1.00 3.82 2.28; H -1.03 2.12 2.28; N 6.76 4.48 1.74; H 7.58 4.75 2.29; H 6.12 3.88 2.26; N 1.68 1.50 1.68; H 2.48 1.16 2.23; H 0.99 2.01 2.24; N 4.23 5.92 1.68; H 3.54 6.43 2.24; H 5.03 5.58 2.23; N 6.78 1.50 1.68; H 6.10 2.01 2.24; H 7.58 1.16 2.23; N 4.27 2.97 1.74; H 4.10 3.82 2.28; H 4.08 2.12 2.28; N 4.21 8.90 1.74; H 5.02 9.17 2.29; H 3.57 8.30 2.26; N 1.72 7.39 1.74; H 1.55 8.24 2.28; H 1.52 6.54 2.28; N -0.87 5.92 1.68; H -0.08 5.58 2.23; H -1.56 6.43 2.24"}}, {"copies": 13, "per_nm²": 14.4, "each_further_copy_eV": {"rev-vdW-DF2": 4.43, "r²SCAN+rVV10": 4.55, "optB88-vdW": 4.52, "RPBE": 5.14, "range": "0.71 eV, 15% of their mean size (0.12 eV without RPBE)", "signs": "agree"}, "mean_of_all_copies_eV": {"rev-vdW-DF2": 0.83, "r²SCAN+rVV10": 0.72, "optB88-vdW": 0.81, "RPBE": 1.46}, "in_rev-vdW-DF2": {"copies_by_their_bonds": {"N to 2 Cu": 7, "N to 1 Cu": 5, "N to 3 Cu": 1}, "bonds_to_the_slab_Å": {"N–Cu": "1.89 to 2.32"}, "to_the_nearest_other_copy_Å": "2.60 to 2.77", "mean_bader_charge_e": -0.38, "work_function_eV": 4.28, "largest_move_of_a_slab_atom_Å": 0.53, "the_last_copy_is_bonded": "N to 2 Cu", "the_last_copy's_wavenumbers_cm-1": "281 365 464 815 911 996 1571 2844 3117", "structure_Å": "N 0.98 5.70 2.46; H 1.14 5.02 3.21; H 1.40 6.58 2.80; N 1.95 2.95 1.91; H 2.35 3.77 2.35; H 0.96 3.00 2.15; N 7.66 1.73 1.45; H 7.02 1.10 1.94; H 8.31 2.14 2.13; N 0.03 0.74 1.65; H 0.21 -0.14 2.15; H 0.05 1.55 2.29; N 5.82 6.78 1.57; H 6.62 7.07 2.14; H 5.08 6.22 2.09; N 2.64 0.36 1.54; H 2.41 1.17 2.15; H 2.83 -0.54 2.01; N 3.91 5.09 2.07; H 2.98 5.25 2.48; H 4.31 4.22 2.44; N 4.61 2.21 1.57; H 3.76 2.42 2.11; H 5.24 1.62 2.11; N 2.98 7.72 2.00; H 3.39 8.60 2.30; H 3.53 6.97 2.43; N 0.52 8.46 1.40; H -0.31 8.55 1.99; H 1.34 8.06 1.91; N 6.75 4.32 2.31; H 6.29 4.89 3.02; H 6.33 3.39 2.37; N -1.65 6.51 1.60; H -2.18 5.79 2.11; H -0.68 6.47 2.00; N -0.80 3.78 1.57; H -1.77 3.88 1.97; H -0.25 4.52 2.04"}}], "denser_layers": "The search stopped once further copies bound over 3.5 eV more weakly than a lone one on PET-MAD. Beyond 12 in the cell further copies bind over 3.5 eV more weakly than a lone one in rev-vdW-DF2, so those rows are forced packings. A real layer may saturate well before that.", "unevenness": "In rev-vdW-DF2 these counts lie above patches of a thinner and a denser layer: 9 (0.21 eV a cell). Either the copies gather into islands, or the cell or the search missed a lower arrangement.", "whether_the_methods_agree_on_further_copies": {"margin_eV": 0.05, "on_each_member's_sign": {"agree": 4, "disagree": 3, "too_close_to_tell": 1}, "on_each_pair's_order": {"agree": 23, "disagree": 2, "too_close_to_tell": 3}}, "run_times": ["a search for a fragment's layers with the learned potential PET-MAD (112 atoms): 1,944 s on 16 vCPUs (AMD EPYC).", "anneals by molecular dynamics, and relaxations with a learned potential, and not DFT, 8 runs (67 to 103 atoms): 83 to 146 s each on one shared H100.", "relaxations with a learned potential, and not DFT, 8 runs (67 to 103 atoms): 1 to 4 s each on one shared H100.", "rev-vdW-DF2 relaxation of a slab in our DFT code, 28 runs (64 to 103 atoms): 25 to 429 s each on 16 vCPUs (AMD EPYC, Intel Xeon).", "rev-vdW-DF2 single point on a slab in our DFT code, with a search for lower electronic states, 10 runs (64 to 103 atoms): 61 to 710 s each on 16 vCPUs (AMD EPYC, Intel Xeon).", "r²SCAN+rVV10 single point on a slab in our DFT code, with a search for lower electronic states, 9 runs (64 to 103 atoms): 156 to 560 s each on 16 vCPUs (AMD EPYC, Intel Xeon).", "optB88-vdW single point on a slab in our DFT code, with a search for lower electronic states, 9 runs (64 to 103 atoms): 50 to 220 s each on 16 vCPUs (AMD EPYC, Intel Xeon).", "RPBE single point on a slab in our DFT code, with a search for lower electronic states, 9 runs (64 to 103 atoms): 40 to 151 s each on 16 vCPUs (AMD EPYC, Intel Xeon).", "rev-vdW-DF2 force constants of an adsorbate by finite differences in our DFT code, 8 runs (67 to 103 atoms): 212 to 461 s each on 16 vCPUs (AMD EPYC, Intel Xeon)."]}